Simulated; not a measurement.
{"formula": "Zr2NbZn", "space_group": "P4/mmm", "property": "optical response and colour of a metal", "method": {"name": "r²SCAN", "program": "dft", "known_error": "In our tests on 21 metals, its reflectance near 633 nm missed the measured one by 4 percentage points in the median, but by 19 to 28 in copper, TiN and AuAl₂, and in an earlier test by 38 in VN."}, "notes": ["The spectrum is that of independent particles, without local fields or spin–orbit coupling. The free electrons' damping isn't calculated, but taken as 0.1 eV. The transitions between bands are smeared by 0.1 eV, and their lifetimes, which would smooth peaks and dips, are left out.", "A reflectance is a flat surface's at normal incidence, and the colour is that of its mirror reflection in daylight. They and ε are means over polarisations. The film is free-standing and has that mean ε, and the sunlight is AM1.5G. The sphere is far smaller than the wavelength, and a value for a range is a mean over photon energy. The dip is the lowest clear local minimum from 390 to 750 nm, and its place is only rough.", "The lowest plasmon is taken as the first energy at which ε₁ rises through zero with an ε₂ under 2, or under 5 if that zero is sharp. The strongest peak of energy loss can lie far higher. Over 8 eV ε₁ often grazes zero, so the plasmon can be many eV wide, and another zero could have counted. Its energy hasn't been tested against measurement."], "values": {"unscreened_plasma_energy_of_free_electrons_eV": 5.13, "least_unscreened_plasma_energy_over_polarisations_eV": 4.08, "polarisation_of_plasmon_and_onset": "across c", "lowest_plasmon_eV": 16.85, "interband_onset_eV": null, "reflectance_percent": {"450 nm": 55, "550 nm": 51, "633 nm": 51, "650 nm": 51}, "permittivity_at_633_nm": {"ε1": 0.45, "ε2": 18}, "dip_in_reflectance": {"wavelength_nm": 620, "reflectance_percent": 50}, "interband_ε2": {"0.5 eV": 62, "0.75 eV": 54, "1 eV": 39, "1.25 eV": 28, "1.5 eV": 18, "2 eV": 18, "3 eV": 17, "5 eV": 11}, "colour_CIELAB": {"L*": 77, "a*": 1, "b*": -3, "C*": 3}, "sunlight_absorbed_by_an_opaque_piece_percent": 38, "daylight_through_a_10_nm_film_percent": 23, "width_of_hyperbolic_range_eV": 0.0, "absorption_of_a_small_sphere_in_water_um2_per_um3": {"400 to 700 nm": 14, "700 to 1350 nm": 5.5}, "mean_interband_ε2_from_800_to_2500_nm": 39}, "structure": {"cell": {"a": 3.464, "c": 6.461}, "sites": [["Zr", "2g", 0, 0, 0.2509], ["Nb", "1c", 0.5, 0.5, 0], ["Zn", "1d", 0.5, 0.5, 0.5]], "relaxed_in": "r²SCAN", "starting_structure": "a calculated one from the Alexandria database"}, "ground_state": {"method": "r²SCAN", "program": "dft", "energy_above_hull_meV_per_atom": 55, "magnetic_order": "none"}, "notes_on_the_results": {"notes": ["The free electrons' plasma energy is 5.13 eV (5.6 across c and 4.1 along c). The plasmon is given for light polarised across c, where the crystal conducts best. That polarisation's ε₁ first rises through zero at 1.88 eV, but with an ε₂ of 14 that is too damped to count as a plasmon. The lowest zero that is sharp, or has little loss, is the plasmon at 16.85 eV.", "For light polarised across c, the ε₂ of the transitions between bands is already over 1 at 0.3 eV, the lowest energy that is looked at, so no onset is given. A clear window, in which it stays under 1 just above the plasmon, is looked for only where the plasmon lies under 5 eV.", "At 633 nm, by axis, ε is 2.2 + 15i across c and −3.1 + 23i along c. Depending on the polarisation, it reflects 47% across c and 59% along c, a contrast of 12 points.", "The absorption of a small sphere of it in water has no strong, clear peak between 0.5 and 5 eV, but rises to 50 μm² per μm³ by 5 eV. The sphere's plasmon needs ε₁ near −3.5 and a small ε₂.", "From 2.59 eV to 3.08 eV, ε₁ is negative for one polarisation and positive for another, and that is the widest of several such stretches. But to count as hyperbolic it has to be larger in size than ε₂ in both, and no such range is 0.05 eV wide. Within that stretch it comes nearest at 2.80 eV, where ε is −4.1 + 17i across c and 3.5 + 20i along c."]}, "run_times": {"this_property": ["r²SCAN single point with independent-particle optics (4 atoms, 810 k-points, 405-point k-mesh for the optics, 65 bands, k·p interpolation between the k-points): 25 s on 4 vCPUs (AMD EPYC)."]}}